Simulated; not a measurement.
{"formula": "Co2NiPt8", "space_group": "C2/m", "property": "magnetocrystalline anisotropy and orbital moments", "method": {"name": "r²SCAN with spin–orbit coupling, in the projected form, by second variation, summed by tetrahedra, without the spins' canting", "program": "dft", "known_error": "On 20 ferromagnetic metals in our tests, given their measured structures and orders, it had the measured easy direction for 16 and the anisotropy constant within a factor of two for 10, but another order can reverse its sign. r²SCAN has no unique form for spins that can tilt. On 60 random magnets with small cells, in the DFT code but with smearing, older PAW data and coarser k-meshes, the spin–orbit part in its multicollinear form, which we trust less, differed from the projected form's by a median of 21%, and had the other sign for 6."}, "notes": ["The anisotropy field is 2K/M, the magnetic hardness is √(K/μ₀M²), and the bound on the energy product is for a coercivity as large as that field.", "With so heavy an element, second variation can be a third off a self-consistent result.", "The anisotropy is for 0 K, and includes the dipolar energy. We haven't tested the orbital moments against measurements.", "An element's sites are numbered as they come in the structure.", "The remaining notes are on the crystal's structure and ground state.", "r²SCAN puts the magnetic metals Cr, Fe and Co too low in energy beside many of their compounds, so one that has been made can seem unstable, most of all where that element is among its competing phases.", "r²SCAN can give a metal moments that are too large, or that the real one lacks, and can choose the wrong order."], "values": {"anisotropy_constant_MJ_per_m3": 3.04, "anisotropy_energy_meV_per_magnetic_atom": 0.99, "easy_axis": "[0.29 0 1]", "hard_axis": "b", "direction_is_clear_of_the_k_point_error": true, "anisotropy_field_T": 14, "magnetic_hardness_parameter": 3.57, "bound_on_the_energy_product_kJ_per_m3": 59, "spin_magnetisation_T": 0.55, "orbital_moments_μB": {"spins along [0.29 0 1]": {"Co": 0.066, "Ni": 0.018, "Pt1": 0.045, "Pt2": 0.066, "Pt3": 0.055, "Pt4": 0.063}, "spins along [−0.90 0 1]": {"Co": 0.057, "Ni": 0.032, "Pt1": 0.051, "Pt2": 0.059, "Pt3": 0.065, "Pt4": 0.047}}}, "structure": {"cell": {"a": 13.892, "b": 3.861, "c": 6.082, "beta": 105.04}, "sites": [["Co", "4i", 0.2722, 0, 0.3654], ["Ni", "2a", 0, 0, 0], ["Pt", "4i", 0.0962, 0, 0.4535], ["Pt", "4i", 0.1803, 0, 0.916], ["Pt", "4i", 0.3593, 0, 0.8063], ["Pt", "4i", 0.4528, 0, 0.2693]], "relaxed_in": "r²SCAN", "starting_structure": "a calculated one from the Alexandria database"}, "ground_state": {"method": "r²SCAN", "program": "dft", "energy_above_hull_meV_per_atom": 31, "magnetic_order": "ferromagnetic"}, "notes_on_the_results": {"notes": ["Spin–orbit coupling is added to the collinear state by second variation. In r²SCAN the spin moments within atomic spheres are Co 2.26, Ni 1.05, Pt1 0.28, Pt2 0.27, Pt3 0.29, Pt4 0.24 μB. The magnetic atoms are taken to be those of Co and Ni.", "The easiest direction is [0.29 0 1]. Spins along [−0.90 0 1] cost 0.99 meV per magnetic atom more, and along b, the hardest, 1.76. The barrier between the first two is K = 3.04 MJ/m³, to within about 0.14 from the k-points and how they are summed.", "In meV per magnetic atom, the energy along [−0.90 0 1] less that along [0.29 0 1] is made of +1.09 from spin–orbit coupling in second variation with smearing, −0.09 from removing the smearing and +0.00 from the dipolar fields between the atoms (without a sample's shape). Half the change in each element's spin–orbit energy is Co +0.01, Ni −0.01, Pt +1.07. That splits what two elements cause together equally between them, and would add up to the first part if second order were exact.", "Orbital moments are means over a site's atoms, projected on orthogonalised (Löwdin) atomic orbitals, in second variation, and positive where parallel to the atom's spin.", "The dipolar part is summed over the spin density of the run without spin–orbit coupling. It leaves out each atom's field on itself, taking an atom to be all the points that lie nearest to it.", "In its projected form, r²SCAN sees the spin density only along the direction that is being tested, so a tilt of the spins away from that direction has no exchange field. Symmetry lets the spins cant when they lie along some of these directions. The projected form leaves out the energy of that canting, which can exceed the whole anisotropy, and reverse its sign.", "The finest k-mesh has 7,290 points. The directions' energies are summed on it by tetrahedra, which have no smearing but converge more slowly with the k-mesh. The density, the spin and orbital moments and the elements' shares have a Gaussian smearing of 0.1 eV. The PAW data and the cutoff, of 627 eV, are the defaults of the DFT code."]}, "run_times": {"this_property": ["r²SCAN single point (11 atoms, 270 k-points, spin-polarised): 68 s on 8 vCPUs (Intel Xeon).", "NumPy and SciPy, dipolar sum over the spin density: 5 s on 8 vCPUs (Intel Xeon).", "r²SCAN single point with force-theorem magnetic anisotropy, continued from the converged state, 2 runs (11 atoms, 270 k-points, spin-polarised): 9.2 min (2,160-point k-mesh for the non-self-consistent bands) and 18 min (7,290-point k-mesh for the non-self-consistent bands) on 8 vCPUs (Intel Xeon).", "Together these used 3.8 vCPU-hours."]}}